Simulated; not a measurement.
{"formula": "WMoS4", "space_group": "Amm2", "property": "core-level shift in X-ray photoemission", "of": {"line": "Mo 3d", "reference": "molybdenum, in space group 229"}, "method": {"name": "r²SCAN without spin–orbit coupling, with a core electron taken out of one atom in a supercell of 48 atoms, and the valence electrons relaxed (ΔSCF). Our own script subtracts the reference crystal's result", "program": "VASP 6.6.1, with our DFT code and pydefect 0.10.1 for a charged supercell's images", "known_error": "In our tests on 31 lines of mostly covalent crystals with a gap and no oxygen or halogen, it missed the measured shifts by 0.3 eV on average, usually too high, and by about 0.9 in diamond, AlN and ZnS, while in ionic oxides most shifts were about 1 eV too high."}, "notes": ["The hole leaves the supercell charged. The screening part includes a correction of +0.14 eV for its periodic images, with the electrons' permittivity of 5.3 to 13.9 that our DFT code gives in r²SCAN.", "Counted from the valence band's top, as the known error's measurements of such crystals are too, a shift tells as much of that top as of the atom's charge. Counted from the Fermi level, as most spectra are, the line would lie higher by up to that top's real distance from the conduction band. The top is r²SCAN's, whose error differs between kinds of state, so a small shift between two crystals with unlike tops may be the functional's.", "A positive shift is a higher binding energy than the reference's. The initial-state part is from the level's depth in the ground state, and the screening part is positive where the hole is screened less well than in the reference. Satellites, vibrations and surfaces are left out.", "The level's depth is from the crystal's own cell, and the screening part from two runs of the supercell with the same settings, with the hole and without. There the hole's atom is a species of its own, and the others may have softer PAW files.", "The reference was calculated at its measured structure.", "The remaining notes are on the crystal's structure and ground state.", "The gap in r²SCAN+rVV10 is typically 20 to 30% too narrow, by our tests."], "caution": "The crystal's structure or ground state is in some doubt; see the notes after the results.", "values": {"binding_energy_from_the_valence_band_top_eV": 228.69, "binding_energy_shift_eV": 0.79, "initial_state_part_eV": 0.49, "screening_part_eV": 0.31, "counted_from": "the valence band's top", "reference_counted_from": "the Fermi level"}, "structure": {"cell": {"a": 3.179, "b": 12.642, "c": 5.488}, "sites": [["W", "2a", 0, 0, 0], ["Mo", "2b", 0.5, 0, 0.4978], ["S", "4d", 0, 0.1233, 0.3319], ["S", "4e", 0.5, 0.1231, 0.8329]], "relaxed_in": "r²SCAN+rVV10", "starting_structure": "a calculated one from the Open Quantum Materials Database"}, "ground_state": {"method": "r²SCAN+rVV10", "program": "our DFT code", "energy_above_hull_meV_per_atom": 3, "magnetic_order": "none"}, "notes_on_the_results": {"notes": ["The remaining notes are on the crystal's structure and ground state.", "The crystal's relaxation moved far from the starting structure."]}, "run_times": {"this_property": ["Our DFT code, r²SCAN DFPT permittivity and Born charges with their ground state (6 atoms, 320 k-points, further k-points of its own for the field's response): 15 s on 16 vCPUs (AMD EPYC).", "pydefect, image-charge correction: 2 s on 4 vCPUs (AMD EPYC).", "Its runs, timed or not, include those on its reference."]}}